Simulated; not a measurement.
{"formula": "La3ScS6", "space_group": "Pnnm", "property": "lattice thermal conductivity", "of": {"temperature_K": 600}, "method": {"name": "the phonons' Boltzmann equation with three-phonon, four-phonon and isotope scattering, and wave-like tunnelling between branches, on forces from r²SCAN", "program": "The DFT code, phono3py 4.13 and FourPhonon 1.3, with our own scripts for the force constants", "known_error": "In our test of r²SCAN near 300 K on 7 crystals with such strongly damped phonons, it was typically a factor of 1.4 from the measured value, and mostly too low."}, "notes": ["The crystal is taken as perfectly ordered, and any mixing of its elements on one kind of site, as in a solid solution, would usually lower the conductivity, and greatly if their masses differ widely.", "The conductivity is a mean over directions, for the perfect lattice as it is at 0 K, whether or not that survives to this temperature.", "The force constants were fitted to the forces in 36 randomly displaced supercells, with Born charges found by perturbation theory with r²SCAN.", "The strongest bonds set the cubic forces' share, which says little of a loosely held atom.", "The carriers' medians are weighted by the heat that each mode carries, and that of the free path needn't be the product of the other two. These medians follow whichever modes still carry the heat, so more scattering can raise them.", "The carriers' speed along a direction is only its part that way, and the figures that name no direction are of the mean.", "Branches are counted from the lowest at each wavevector.", "The phonons' mesh has 117 wavevectors, and a listed mode's share of the heat is that of all its equivalent wavevectors together. The modes nearest Γ also stand for the longer waves that the mesh misses, so their shares, and those of the lowest frequencies, depend on the mesh.", "Tunnelling between branches is in the conductivity, and is left out of the shares of the heat and of the medians.", "An element's sites are numbered in the order in which the structure lists them.", "Wavevectors q are in the reciprocal axes of the conventional cell."], "caution": "Some of these results are doubtful; see the notes after them.", "values": {"conductivity_W_per_m_K": 1.1, "conductivity_by_axis_W_per_m_K": {"a": 0.84, "b": 0.84, "c": 1.8}, "isotopically_pure_conductivity_W_per_m_K": 1.1, "conductivity_in_100_nm_grains_W_per_m_K": 1.0, "conductivity_by_axis_within_one_100_nm_grain_W_per_m_K": {"a": 0.76, "b": 0.74, "c": 1.6}, "frequency_below_which_heat_is_carried_in_100_nm_grains_cm-1": {"50%": 55, "90%": 146}, "percent_of_heat_by_the_lowest_three_branches_in_100_nm_grains": 40, "lattice_thermal_diffusivity_mm2_per_s": 0.67, "isochoric_heat_capacity_MJ_per_m3_K": 1.71, "heat_carriers": {"median_free_path_nm": 9.6, "median_speed_km_per_s": 2.4, "median_lifetime_ps": 3.8, "percent_of_heat_capacity_that_carries_half_the_heat": 0.8}, "heat_carriers_along_the_best_direction": {"median_speed_km_per_s": 1.7, "median_lifetime_ps": 2.7, "percent_of_heat_capacity_that_carries_half_the_heat": 1.2}, "heat_carriers_along_the_worst_direction": {"median_speed_km_per_s": 1.8, "median_lifetime_ps": 5.9, "percent_of_heat_capacity_that_carries_half_the_heat": 0.17}, "frequency_below_which_heat_is_carried_cm-1": {"50%": 49, "90%": 135}, "percent_of_heat_by_frequency_cm-1": {"0 to 20": 6, "20 to 40": 35, "40 to 60": 19, "60 to 80": 12, "80 to 100": 7, "100 to 120": 8, "120 to 140": 4, "140 to 160": 3, "160 to 180": 1, "180 to 200": 1, "over 200": 4}, "percent_of_heat_by_branch": {"1": 19, "2": 17, "3": 11, "4": 5, "5": 5, "6": 2, "7 to 120": 41}, "modes_that_carry_the_most_heat": [{"branch": 3, "at": "q = (0, 0, 1/13)", "equivalent_wavevectors": 2, "frequency_cm-1": 35, "speed_km_per_s": 5.4, "lifetime_ps": 14, "percent_of_heat": 6.4}, {"branch": 1, "at": "q = (0, 1/3, 1/13)", "equivalent_wavevectors": 4, "frequency_cm-1": 25, "speed_km_per_s": 2.5, "lifetime_ps": 23, "percent_of_heat": 4.1}, {"branch": 5, "at": "q = (0, 1/3, 1/13)", "equivalent_wavevectors": 4, "frequency_cm-1": 49, "speed_km_per_s": 4.3, "lifetime_ps": 5.4, "percent_of_heat": 2.9}, {"branch": 2, "at": "q = (1/3, 0, 1/13)", "equivalent_wavevectors": 4, "frequency_cm-1": 30, "speed_km_per_s": 2.8, "lifetime_ps": 11, "percent_of_heat": 2.7}, {"branch": 1, "at": "q = (0, 0, 1/13)", "equivalent_wavevectors": 2, "frequency_cm-1": 19, "speed_km_per_s": 2.9, "lifetime_ps": 19, "percent_of_heat": 2.5}, {"branch": 2, "at": "q = (1/3, 1/3, 1/13)", "equivalent_wavevectors": 8, "frequency_cm-1": 34, "speed_km_per_s": 2.4, "lifetime_ps": 7.1, "percent_of_heat": 2.2}, {"branch": 1, "at": "q = (0, 1/3, 0)", "equivalent_wavevectors": 2, "frequency_cm-1": 18, "speed_km_per_s": 2.7, "lifetime_ps": 17, "percent_of_heat": 2.1}, {"branch": 2, "at": "q = (1/3, 0, 0)", "equivalent_wavevectors": 2, "frequency_cm-1": 22, "speed_km_per_s": 2.7, "lifetime_ps": 14, "percent_of_heat": 2.1}], "heat_capacity_weighted_anharmonic_linewidth_percent_of_frequency": 4.6, "cubic_forces_at_classical_thermal_displacements_percent_of_harmonic": 22, "four_phonon_percent_of_heat_carrying_phonons_scattering": 9, "tunnelling_percent_of_conductivity": 30}, "structure": {"cell": {"a": 14.071, "b": 16.805, "c": 4.009}, "sites": [["La", "4g", 0.2466, 0.1012, 0], ["La", "4g", 0.3177, 0.8511, 0], ["La", "4g", 0.453, 0.2834, 0], ["Sc", "2a", 0, 0, 0], ["Sc", "2c", 0, 0.5, 0], ["S", "4g", 0.1046, 0.2468, 0], ["S", "4g", 0.1221, 0.894, 0], ["S", "4g", 0.1818, 0.4794, 0], ["S", "4g", 0.1851, 0.7111, 0], ["S", "4g", 0.4118, 0.5741, 0], ["S", "4g", 0.4791, 0.1008, 0]], "relaxed_in": "r²SCAN", "starting_structure": "a guess, made by putting other elements into another crystal's structure, and relaxing or resizing it with learned potentials"}, "ground_state": {"method": "r²SCAN", "program": "dft", "energy_above_hull_meV_per_atom": 2, "magnetic_order": "none"}, "notes_on_the_results": {"notes": ["The conductivity would be 8% higher without four-phonon scattering, and 1% lower in the relaxation-time approximation.", "Our own correction for the longest sound waves, which phono3py's mesh samples poorly, gives 11% of the conductivity.", "The grains' walls are taken to scatter every phonon. The conductivity in grains includes 0.35 W/(m K) of tunnelling, which was calculated again with the walls' scattering added to the modes' widths. The values by axis within one grain include tunnelling.", "Tunnelling isn't calculated again for the mean values without four-phonon scattering and with one isotope of each element, but is held at 0.35 W/(m K).", "By the fitted force constants, the lowest optical mode at Γ is 44 cm⁻¹, moving the atoms mostly along b, with 71% of its kinetic energy on La (44% on La3 and 22% on La1) and 25% on S; and the lowest mode of the waves that double the cell, at q = (0, 1/2, 0), is 26 cm⁻¹, moving the atoms mostly along a, with 67% of its kinetic energy on La (25% on La1 and 22% on La3) and 27% on S. Under 40 cm⁻¹ the fit can be off by tens of cm⁻¹, and can hide a weak instability. A mode can be low because its atoms are heavy, so these shares needn't show which atom is held most loosely.", "At 600 K its phonons are strongly damped. Heat then also shifts their frequencies, which is left out, and can change the value by a third or more.", "A separate calculation of its harmonic spectrum, by frozen waves, found no imaginary mode at its own wavevectors.", "The remaining notes are on the crystal's structure and ground state.", "Learned potentials relaxed some other structures of this formula and put them higher, and DFT didn't calculate them, so one may still be lower.", "At its size, the gap in r²SCAN is typically 20 to 40% too narrow, by our tests, and can be under half the real one."]}, "run_times": {"this_property": ["Drawing of randomly displaced supercells: 3 s on 4 vCPUs (AMD EPYC).", "r²SCAN single point, 40 runs: from 18 s (160 atoms, 1 k-point) to 5.2 min (200 atoms, 2×2×2 k-mesh) on 16 vCPUs, summing to 38 min.", "r²SCAN DFPT permittivity and Born charges with their ground state (40 atoms, 28 k-points, further k-points of its own for the field's response): 3.0 min on 16 vCPUs (AMD EPYC).", "phono3py and FourPhonon, phonon Boltzmann transport with three-phonon scattering and randomly sampled four-phonon processes, after a fit of force constants to given forces (40 atoms, 117 three-phonon q-points): 8.1 min on 16 vCPUs (Intel Xeon).", "Together these used 13 vCPU-hours."]}}